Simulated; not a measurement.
{"formula": "Ca4PbSn", "space_group": "P4/mmm", "property": "relaxed structure and formation energy", "method": {"name": "r²SCAN", "program": "dft", "known_error": "On alloys and other crystals with few anions or none in our tests, it missed measured formation enthalpies by 0.05 eV per atom and volumes by 1.5% on average. Its competing phases and elements may have used any of our builds. Put on one zero, their energies agreed within 0.13 meV per atom in nine of ten, but about one magnetic run in fifty ended in another state."}, "notes": ["A learned potential took the relaxation's first steps, and DFT finished it. No distortion of lower symmetry was looked for, except any that an order of spins or orbitals brings, so the crystal may be unstable against one.", "The values with spin–orbit coupling rest on a further run, with no atom moved. All the others leave it out.", "The hull is built from a list of measured and predicted phases of these elements, in the same method. Most of those were relaxed by a learned potential and then loosely by DFT, which in a few left the potential's cell as it was.", "Without spin–orbit coupling, which lowers free atoms of Tl, Pb, Bi and Po, the cohesive energy is too high.", "The formation energy is relative to fcc Ca, fcc Pb and grey Sn.", "Our list of phases has no other structure of this formula, so none was compared.", "Its two gaps alone don't show whether spin–orbit coupling has inverted the bands.", "Without spin–orbit coupling, the gap in r²SCAN of a compound of Pb, Bi or Po can be far wider than the real one, as it is in PbTe and Bi₂Te₃.", "With spin–orbit coupling a gap in r²SCAN is usually too narrow, unless the bands are inverted, so it needn't be nearer the real one than the gap without."], "values": {"formation_energy_eV_per_atom": -0.728, "energy_above_hull_meV_per_atom": 14, "cohesive_energy_eV_per_atom": 3.13, "band_gap_eV": 0.8, "gap_is_direct": false, "least_direct_gap_eV": 0.92, "density_g_per_cm3": 3.73, "volume_Å3_per_atom": 36.09, "magnetic_order": "none", "formation_energy_with_spin_orbit_eV_per_atom": -0.737, "band_gap_with_spin_orbit_eV": 0.54, "least_direct_gap_with_spin_orbit_eV": 0.66, "dimensions_of_bonding": 3, "is_polar": false, "nearest_neighbours_Å": {"Ca–Sn": 3.27, "Ca–Pb": 3.28}, "neighbours": {"Ca": "2 Sn at 3.27 Å, 2 Pb at 3.28 Å and 6 Ca (1 at 3.77, 4 at 3.78 and 1 at 3.80 Å)", "Pb": "8 Ca at 3.28 Å [cube]", "Sn": "8 Ca at 3.27 Å [cube]"}, "lowest_mixture_of_other_formulas": [{"formula": "Ca2Pb", "space_group": "Pnma", "share_of_atoms": 0.5, "formation_energy_eV_per_atom": -0.717, "structure_is_from": "the Materials Project"}, {"formula": "Ca2Sn", "space_group": "Pnma", "share_of_atoms": 0.5, "formation_energy_eV_per_atom": -0.766, "structure_is_from": "the Materials Project"}], "energy_above_that_mixture_meV_per_atom": 14}, "structure": {"cell": {"a": 5.35, "c": 7.566}, "sites": [["Ca", "4i", 0, 0.5, 0.2509], ["Pb", "1a", 0, 0, 0], ["Sn", "1d", 0.5, 0.5, 0.5]], "relaxed_in": "r²SCAN", "before_relaxation": {"source": "a calculated one from the Alexandria database", "space_group": "P4/mmm", "cell": {"a": 5.362, "c": 7.606}, "sites": [["Ca", "4i", 0, 0.5, 0.2525], ["Pb", "1a", 0, 0, 0], ["Sn", "1d", 0.5, 0.5, 0.5]]}}, "notes_on_the_results": {"notes": ["No moments survive from a start with parallel spins.", "The band gap is indirect, from R to M. The least direct gap lies at M."]}, "run_times": {"relaxation_and_ground_state": ["The learned potential PET-MAD, first guess at the structure, which DFT may not use (6 atoms): 14 s on 4 vCPUs (AMD EPYC).", "r²SCAN single point, 2 runs (6 atoms): 5 s (64 k-points) and 7 s (36 k-points, spin-polarised) on 4 vCPUs.", "r²SCAN relaxation, 2 runs (6 atoms): 9 s (96 k-points, 4 steps) and 22 s (245 k-points, 3 steps) on 4 vCPUs.", "r²SCAN single point with band energies, 3 runs (6 atoms, 96 k-points): from 9 s (bands at 79 k-points) to 13 s (bands at 26 k-points) on 4 vCPUs, summing to 33 s.", "r²SCAN+SOC single point with band energies (6 atoms, 64 k-points, bands at 10 k-points): 13 s on 4 vCPUs (Intel Xeon).", "r²SCAN+SOC single point with band energies (6 atoms, 64 k-points, with a search for the band edges over many further k-points): 10 s on 16 vCPUs (Intel Xeon).", "Together these used 9.5 vCPU-minutes."]}}